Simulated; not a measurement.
{"fragment": "Al(N(CH3)2)(iPr-amd)", "formula": "AlC10H23N3", "abbreviations": {"iPr-amd": "N,N'-diisopropylacetamidinate, C8H17N2"}, "face": "CoAl(110)", "about": "Part of a network of reactions for the thermal atomic layer deposition of CoAl on itself. The slab was cut from the crystal at rev-vdW-DF2's lattice (a = 2.839 Å), and is 6.2 Å thick, with its lowest 50% of atoms held and Al and Co outermost. It's the face that NiAl and RhAl have lowest in rev-vdW-DF2, and its surface energy is 5% above that of CoAl's own lowest, (210), at the middle of the film's range of chemical potentials. In rev-vdW-DF2's tests of this slab with Cl, CO and an adatom, a finer k-mesh than the energies' moved an energy of adsorption by up to 0.02 eV (0.8%), a wider cell (where the site was the same) by 0.006 eV (0.3%), and more held layers by 0.04 eV (1.9%), where the percentages are of those energies' mean size. The clean slab has no moment in rev-vdW-DF2, but r²SCAN+rVV10 has a magnetic state that is 41 meV an atom lower, which isn't used.", "method": "Plane-wave PAW DFT. rev-vdW-DF2 made the structures and vibrations, from starts that learned potentials proposed, and r²SCAN+rVV10, optB88-vdW and RPBE are single points on those structures. optB88-vdW is close kin to rev-vdW-DF2, so their agreement shows little, and RPBE has no dispersion, so it binds large fragments too weakly. A star marks what is adsorbed. Each fragment is alone in its cell on a clean face, where a film that grows is crowded and rough. Energies are electronic, with no zero-point energy unless they say so. The slab is Al56Co56, with its lowest 56 atoms held, in a cell of 1.60 nm² by 25 Å, with a dipole correction. Its k-mesh is 2×2 shifted for structures and 2×2 shifted for energies, which are extrapolated from a Gaussian smearing of 0.2 eV. Each energy had a search for lower electronic states. rev-vdW-DF2's also tested for a magnet, and the other methods have spin only where it found one. Free molecules and solids were relaxed in rev-vdW-DF2 too, in cells and meshes of their own, and each method has one cutoff for them and the slab. Atoms count as bonded within 1.22 times the sum of their covalent radii plus 0.1 Å, and hollows of different stacking aren't told apart. Wavenumbers are with the slab held still, so by the reduced mass the stretch of a bond to one of its atoms is too low, by up to about half where that atom is much the lighter.", "search": "The learned potential PET-MAD relaxed 112 starts, which were made by docking it at random sites. It then tried 96 changes to the lowest. Another learned potential relaxed 144 more starts. DFT relaxed 4 of the proposed structures.", "known_errors": ["Against 9 binding energies of H, O and small molecules on Ru, Rh and Ir, derived from measurements, the mean absolute error was 0.33 eV (29% of the mean size) in rev-vdW-DF2, 0.49 (43%) in r²SCAN+rVV10, 0.33 (29%) in optB88-vdW and 0.29 (25%) in RPBE. In rev-vdW-DF2, all of them were too strong. RPBE's error is mostly that of NH₃ and two alkanes, which it binds too weakly or not at all. In rev-vdW-DF2, 7 differences between them of over 0.2 eV (0.61 on average) were 25% off, and 100% had the right sign. So rev-vdW-DF2 missed our pass mark (0.2 eV and 25%, with differences under 50% off and 85% right in sign). Trends between faces are barely tested. No measured case had a halogen, a precursor or a large ligand, or was on Mo or a compound.", "In all 26 whole reactions that were checked against tabulated enthalpies (of metal halides, carbonyls and RuO₄), all four methods put the way from the gaseous precursor to the film too far uphill, by a mean 1.6 to 1.9 eV a molecule (47% to 57% of the mean size). Their spread doesn't show this error, and how it's shared among the steps is unknown.", "A random 75 early fragments were searched again, about three times as hard and from another seed. In rev-vdW-DF2 that found a state over 0.1 eV lower (3% of a mean formation energy) in 6 of them, by at most 0.8 eV. The larger ones among them had had about 50 to 65 starts on PET-MAD, where later ones have 112."], "first_starts_that_became_something_else_on_PET-MAD": {"Al(CH3CH(CH3)NC(CH2)NCH(CH3)CH3)(N(CH3)2)* + H*": 2}, "formation_energy_eV": {"reaction": "Al(solid) + 10 CH4(g) + 3 NH3(g) → Al(N(CH3)2)(iPr-amd)* + 13 H2(g)", "rev-vdW-DF2": 4.76, "r²SCAN+rVV10": 5.71, "optB88-vdW": 4.29, "RPBE": 8.85, "range": "4.56 eV, 77% of their mean size (1.42 eV without RPBE)", "signs": "agree"}, "in_rev-vdW-DF2": {"bonded": "Al to 1 Al and 1 Co; N to 1 Al", "bonds_to_the_slab_Å": {"Al1–Co(s)": [2.33], "Al1–Al(s)": [2.86], "N33–Al(s)": [2.06]}, "own_bonds_Å": {"Al1–C6": 2.37, "C2–C6": 1.5, "Al1–N7": 1.96, "C6–N7": 1.34, "N7–C8": 1.46, "C8–C10": 1.53, "C8–C14": 1.53, "Al1–N18": 1.94, "C6–N18": 1.34, "N18–C19": 1.46, "C19–C21": 1.53, "C19–C25": 1.53, "Al1–N33": 1.97, "C29–N33": 1.48, "N33–C34": 1.48}, "bader_charge_e": 0.39, "bader_charges_e": {"Al1": 2.18, "C2": 0.02, "C6": 0.97, "N7": -1.34, "C8": 0.39, "C10": 0.01, "C14": 0.02, "N18": -1.36, "C19": 0.38, "C21": 0.01, "C25": 0.03, "C29": 0.29, "N33": -1.47, "C34": 0.3}, "work_function_eV": {"clean": 5.01, "with_it": 3.84}, "d_band_centre_of_the_bonded_atoms_when_clean_eV": -0.72, "largest_move_of_a_slab_atom_Å": 0.33, "poses_and_their_eV_above_it_on_the_structures_mesh": [["Al to 1 Al and 1 Co; N to 1 Al", 0.0], ["Al to 2 Al and 2 Co; N to 1 Co", 0.02], ["Al to 2 Al and 1 Co; N to 1 Al", 0.02], ["Al to 2 Al and 2 Co; N to 1 Co", 0.08]], "structure_Å": "Al1 0.00 0.00 2.14; C2 -1.97 1.00 5.32; H3 -2.99 1.23 4.99; H4 -1.56 1.88 5.81; H5 -2.03 0.18 6.04; C6 -1.13 0.61 4.13; N7 -1.08 -0.65 3.64; C8 -1.91 -1.74 4.13; H9 -2.02 -1.64 5.23; C10 -3.30 -1.70 3.50; H11 -3.94 -2.50 3.90; H12 -3.80 -0.74 3.66; H13 -3.22 -1.85 2.40; C14 -1.23 -3.08 3.87; H15 -1.04 -3.22 2.79; H16 -1.87 -3.91 4.20; H17 -0.27 -3.16 4.40; N18 -0.38 1.43 3.39; C19 -0.21 2.88 3.55; H20 0.32 3.18 2.63; C21 -1.53 3.67 3.55; H22 -2.18 3.33 2.73; H23 -2.08 3.57 4.50; H24 -1.32 4.73 3.39; C25 0.70 3.26 4.72; H26 1.66 2.73 4.66; H27 0.90 4.34 4.70; H28 0.24 3.02 5.69; C29 2.69 0.43 3.00; H30 3.77 0.18 2.91; H31 2.53 1.40 2.51; H32 2.45 0.53 4.07; N33 1.86 -0.61 2.37; C34 2.07 -1.89 3.07; H35 1.77 -1.81 4.13; H36 3.14 -2.18 3.03; H37 1.49 -2.69 2.60; Al(s) 2.08 -0.75 0.33; Co(s) -0.26 0.06 -0.17"}, "run_times": ["a search for a fragment's poses with the learned potential PET-MAD (149 atoms): 2,211 s on 16 vCPUs (Intel Xeon).", "relaxations with a learned potential, and not DFT (149 atoms): 45 s on one shared H100.", "rev-vdW-DF2 relaxation of a slab, 5 runs (112 to 149 atoms): 90 to 721 s each on 16 vCPUs (AMD EPYC, Intel Xeon).", "rev-vdW-DF2 single point on a slab, with a search for lower electronic states, 4 runs (112 to 149 atoms): 39 to 2,419 s each on 16 vCPUs (AMD EPYC, Intel Xeon).", "r²SCAN+rVV10 single point on a slab, with a search for lower electronic states, 2 runs (112 to 149 atoms): 155 to 229 s each on 16 vCPUs (AMD EPYC).", "optB88-vdW single point on a slab, with a search for lower electronic states, 2 runs (112 to 149 atoms): 59 to 111 s each on 16 vCPUs (AMD EPYC, Intel Xeon).", "RPBE single point on a slab, with a search for lower electronic states, 2 runs (112 to 149 atoms): 37 to 93 s each on 16 vCPUs (AMD EPYC, Intel Xeon).", "rev-vdW-DF2 force constants of an adsorbate by finite differences in the DFT code, 7 runs (149 atoms): 690 to 2,880 s each on 16 vCPUs (AMD EPYC, Intel Xeon)."]}